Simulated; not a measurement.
{"material": "amorphous SiO₂/largely crystalline HfO₂ with an oxide layer of 75% Lu and 25% Sc", "family": "dipole layers between amorphous silica and largely crystalline hafnia", "design": {"dopant": "Sc", "codopant": "Lu", "share": 75}, "added_cations_1e14_per_cm2": {"Lu": 5.44, "Sc": 1.81}, "method": "Learned potentials made this structure. NEP89 quenched the two films, and PET-MAD relaxed them, and then, with every mass set to 25 u, melted the middle of the stack at 5000 K, held it at 3200 K for 4.5 ps, cooled it to 1400 K in 9 ps and then to 100 K, and relaxed it. r²SCAN at 500 eV (PAW, Γ point, dipole correction) then relaxed it for up to 12 steps, towards 0.12 eV/Å. Atoms tagged 0 stayed where the potentials put them, and those tagged 2 moved as one body. The undoped stacks' and crystalline oxides' values were calculated beforehand in the DFT code, with the same PAW files. A threshold shift is the vacuum step of a blank, which is the same stack with a layer of HfO₂, less this stack's.", "check_against_measurements": "This method missed its check: for six elements, differences between mean shifts were 0.32 V off, where 0.25 was allowed and predicting no change gives 0.44. That supports a large change's direction, and not its size. The other quantities are unchecked. No measured shift was compared for Lu. Measured with Sc alone, in other stacks: −0.05 V for a whole film of its oxide, with fixed charge taken out (Adachi et al., ECS Transactions 11(4), 157, 2007).", "limits": "There is no silicon channel, gate metal or fixed charge, and the layer was put at the interface by hand. The potentials have no explicit long-range electrostatics. PET-MAD's energies favour large dipoles more than r²SCAN's do, so it probably exaggerates differences between layers. The slab's free faces can set its gap. The melt's height is fixed by an assumed volume for each oxide, which the added thickness mostly repeats.", "note": "This is one small glass. Its step scatters from glass to glass by 0.6 to 1.2 V, depending on the layer, so only the mean of many is a prediction. A state's shares are as the DFT code divides it among the atoms, and another division would give other shares.", "zero_of_the_shifts": "The blank only adds HfO₂ to HfO₂, which should shift nothing, yet its vacuum step lies 0.26 ± 0.05 V from that of the stack with no layer, for an unknown cause. So the zero of these shifts is unsure by about that much, and those from the blank were mostly more negative than the measured ones. This layer's mean shift is negative from the blank and positive from the stack with no layer, so the calculation doesn't show which way it moves a threshold.", "threshold_shift_of_all_cells_V": {"mean": -0.256, "standard_error": 0.078, "cells": 124, "mean_from_the_stack_with_no_layer": 0.012}, "r2SCAN": {"vacuum_step_hafnia_less_silica_eV": -0.838, "slab_gap_eV": 4.168, "highest_filled_state_shares": {"Si": 0.0, "O": 0.91, "Hf": 0.05, "Lu": 0.04, "Sc": 0.0}, "lowest_empty_state_shares": {"Si": 0.01, "O": 0.41, "Hf": 0.53, "Lu": 0.03, "Sc": 0.02}, "threshold_shift_V": -1.254, "largest_force_left_eV_per_angstrom": 0.099, "dopants": {"Lu": {"effective_coordination_number": 4.39, "oxygen_bond_angstrom": 2.165, "share_of_its_oxygens_on_Si": 0.38, "share_of_its_oxygens_on_Hf": 0.62}, "Sc": {"effective_coordination_number": 4.35, "oxygen_bond_angstrom": 2.019, "share_of_its_oxygens_on_Si": 0.62, "share_of_its_oxygens_on_Hf": 0.5}}, "Si_O_Si_bridges": 42, "oxygens_on_one_Si": 12, "O_O_bonds": 0}, "structure_from_the_learned_potentials": {"cell_angstrom": [10.5, 10.5, 29.0], "elements": "Si O Si Si Si O O O O Si O O Si O O O O O Si O O Si O O Si Si O Si O Si O O O O Si O O Si O Si O O O Si Si O Si Si Si O Si O O O Si O O O O O O O O Si O O O O O Si O O O Hf Hf Hf Hf Hf Hf O Hf O Hf O O O O O Hf Hf O O O O Hf O O O Hf O O O O O Hf O O O O Hf Hf Hf Hf O O O O O O O O Hf O Hf O O O Hf O O O O Hf O O O O Hf O Hf O O Hf O O Lu O O Lu O Lu O O Lu O O Sc O O Lu Lu Sc O O", "tags": "11110110001110111110001100100110001001000111100100111100011001000011011112122121111121212221122221111212121121221211221111211221112211222222122211111111111111111111", "positions_angstrom": [[9.552, 9.398, 14.613], [10.224, 2.795, 12.124], [5.829, 8.84, 11.06], [2.59, 7.834, 9.389], [8.864, 7.868, 6.383], [2.119, 3.221, 12.923], [1.85, 7.425, 10.77], [5.533, 2.681, 6.72], [7.373, 4.471, 6.08], [2.384, 2.802, 8.936], [4.396, 10.237, 12.992], [8.894, 3.838, 10.447], [4.797, 5.943, 11.552], [10.433, 10.126, 8.611], [5.204, 10.249, 10.546], [9.032, 1.303, 9.863], [8.24, 8.767, 15.277], [3.237, 1.555, 9.664], [7.889, 7.549, 9.414], [9.747, 3.645, 5.432], [7.304, 3.575, 8.524], [9.928, 2.061, 5.812], [7.367, 3.73, 13.925], [7.03, 9.026, 12.137], [4.35, 5.27, 8.84], [6.373, 3.944, 7.231], [3.176, 9.349, 9.394], [0.784, 9.171, 7.599], [3.167, 4.187, 8.721], [1.974, 6.456, 12.074], [0.737, 5.261, 12.068], [6.188, 0.344, 5.702], [8.029, 0.079, 7.547], [1.421, 7.861, 8.285], [1.118, 3.601, 11.75], [2.064, 2.247, 7.473], [4.922, 0.519, 8.054], [5.769, 3.873, 13.527], [10.311, 8.581, 6.462], [8.949, 4.845, 6.213], [3.718, 6.763, 8.92], [8.896, 8.238, 10.49], [5.212, 2.546, 12.751], [8.46, 4.562, 9.072], [4.109, 0.188, 9.418], [1.906, 10.106, 6.916], [2.13, 1.106, 6.339], [8.971, 2.329, 11.108], [5.07, 1.144, 6.554], [5.334, 5.141, 7.572], [4.723, 1.183, 13.573], [4.864, 7.605, 11.694], [7.916, 1.773, 12.142], [7.918, 5.959, 9.618], [7.746, 10.481, 5.941], [3.649, 1.097, 5.756], [9.071, 6.394, 5.708], [5.257, 5.209, 10.187], [5.104, 4.025, 15.01], [9.815, 1.931, 7.441], [0.899, 1.515, 5.341], [5.66, 5.262, 12.724], [9.45, 4.824, 7.77], [9.256, 0.728, 8.38], [8.181, 7.773, 7.868], [7.981, 8.925, 5.502], [3.256, 5.506, 11.732], [0.478, 8.99, 15.267], [8.751, 1.072, 5.224], [8.491, 8.237, 12.093], [6.411, 8.119, 9.721], [1.354, 3.233, 10.161], [1.36, 9.255, 18.908], [6.983, 9.182, 23.347], [3.311, 5.503, 19.611], [8.733, 6.598, 22.248], [5.23, 1.347, 22.245], [2.015, 3.059, 14.965], [5.23, 6.596, 22.249], [0.168, 2.278, 18.375], [7.064, 9.137, 19.617], [7.206, 0.189, 18.5], [9.946, 1.772, 16.438], [9.002, 5.89, 15.244], [1.729, 10.477, 23.716], [3.337, 6.325, 17.882], [10.486, 5.19, 21.769], [9.696, 4.584, 17.786], [10.482, 9.185, 23.348], [1.73, 6.597, 22.252], [10.478, 10.439, 21.764], [1.42, 4.219, 19.473], [1.7, 6.76, 20.184], [3.479, 10.434, 21.761], [10.482, 3.933, 23.35], [6.982, 2.46, 21.958], [1.729, 2.783, 23.773], [5.26, 6.17, 20.097], [9.902, 3.814, 19.56], [10.119, 0.019, 17.476], [8.918, 6.274, 20.029], [8.732, 8.034, 23.775], [1.704, 1.189, 20.149], [5.23, 10.475, 23.718], [6.731, 1.942, 19.266], [10.482, 7.715, 21.957], [5.93, 1.001, 14.709], [0.202, 7.127, 17.482], [8.729, 10.476, 23.722], [2.459, 2.608, 18.705], [8.732, 1.347, 22.247], [3.482, 9.183, 23.346], [0.056, 7.58, 19.368], [1.731, 8.037, 23.776], [5.152, 1.25, 20.167], [5.177, 7.234, 15.247], [6.983, 10.433, 21.762], [3.48, 7.709, 21.96], [5.166, 8.906, 19.661], [9.258, 9.118, 19.795], [3.325, 9.577, 15.885], [7.004, 5.741, 19.244], [10.481, 2.467, 21.955], [10.386, 0.335, 19.476], [1.981, 5.123, 15.454], [6.982, 7.71, 21.958], [8.728, 5.225, 23.719], [1.52, 9.847, 16.726], [8.862, 1.649, 20.112], [8.104, 2.328, 16.045], [5.231, 2.783, 23.772], [3.477, 5.182, 21.766], [0.124, 5.51, 16.332], [6.415, 5.379, 17.255], [6.979, 5.184, 21.764], [3.48, 2.46, 21.958], [5.229, 5.224, 23.722], [3.48, 3.931, 23.349], [8.733, 2.784, 23.775], [1.728, 1.349, 22.244], [3.97, 3.673, 19.27], [5.232, 8.034, 23.772], [6.981, 3.931, 23.347], [1.731, 5.226, 23.728], [3.51, 1.676, 14.524], [3.43, 9.959, 19.71], [9.545, 9.06, 12.994], [7.693, 3.82, 19.301], [4.346, 1.165, 16.43], [8.36, 6.705, 12.564], [3.846, 8.527, 14.123], [5.809, 2.365, 17.527], [2.259, 7.295, 13.388], [4.013, 5.641, 16.126], [0.028, 3.458, 15.269], [3.036, 3.048, 16.775], [7.767, 1.54, 14.102], [1.322, 1.214, 15.856], [7.297, 7.598, 18.299], [9.088, 4.992, 13.325], [7.19, 7.233, 16.128], [6.695, 3.644, 16.33], [9.399, 0.546, 14.719], [3.03, 0.667, 18.0]]}, "structure_after_r2SCAN": {"cell_angstrom": [10.5, 10.5, 29.0], "elements": "Si O Si Si Si O O O O Si O O Si O O O O O Si O O Si O O Si Si O Si O Si O O O O Si O O Si O Si O O O Si Si O Si Si Si O Si O O O Si O O O O O O O O Si O O O O O Si O O O Hf Hf Hf Hf Hf Hf O Hf O Hf O O O O O Hf Hf O O O O Hf O O O Hf O O O O O Hf O O O O Hf Hf Hf Hf O O O O O O O O Hf O Hf O O O Hf O O O O Hf O O O O Hf O Hf O O Hf O O Lu O O Lu O Lu O O Lu O O Sc O O Lu Lu Sc O O", "tags": "11110110001110111110001100100110001001000111100100111100011001000011011112122121111121212221122221111212121121221211221111211221112211222222122211111111111111111111", "positions_angstrom": [[9.617, 9.32, 14.52], [10.228, 2.76, 12.102], [5.834, 8.824, 11.072], [2.59, 7.831, 9.388], [8.864, 7.868, 6.383], [2.156, 3.158, 12.834], [1.855, 7.386, 10.76], [5.533, 2.681, 6.72], [7.373, 4.471, 6.08], [2.384, 2.802, 8.936], [4.431, 10.137, 12.891], [8.894, 3.831, 10.449], [4.82, 5.902, 11.551], [10.433, 10.126, 8.611], [5.24, 10.232, 10.509], [9.027, 1.302, 9.85], [8.296, 8.695, 15.175], [3.242, 1.556, 9.665], [7.878, 7.533, 9.404], [9.747, 3.645, 5.432], [7.304, 3.575, 8.524], [9.928, 2.061, 5.812], [7.377, 3.635, 13.888], [7.06, 8.994, 12.125], [4.35, 5.27, 8.84], [6.373, 3.944, 7.231], [3.164, 9.353, 9.416], [0.784, 9.171, 7.599], [3.167, 4.187, 8.721], [1.983, 6.4, 12.048], [0.752, 5.211, 12.026], [6.188, 0.344, 5.702], [8.029, 0.079, 7.547], [1.421, 7.861, 8.285], [1.119, 3.561, 11.712], [2.064, 2.247, 7.473], [4.922, 0.519, 8.054], [5.788, 3.767, 13.47], [10.311, 8.581, 6.462], [8.949, 4.845, 6.213], [3.718, 6.763, 8.92], [8.907, 8.218, 10.451], [5.246, 2.453, 12.667], [8.462, 4.557, 9.072], [4.115, 0.183, 9.421], [1.906, 10.106, 6.916], [2.13, 1.106, 6.339], [8.969, 2.314, 11.097], [5.07, 1.144, 6.554], [5.334, 5.141, 7.572], [4.749, 1.085, 13.478], [4.887, 7.563, 11.705], [7.917, 1.728, 12.108], [7.907, 5.945, 9.606], [7.746, 10.481, 5.941], [3.649, 1.097, 5.756], [9.071, 6.394, 5.708], [5.272, 5.192, 10.172], [5.114, 3.888, 14.951], [9.815, 1.931, 7.441], [0.899, 1.515, 5.341], [5.676, 5.178, 12.702], [9.45, 4.824, 7.77], [9.256, 0.728, 8.38], [8.181, 7.773, 7.868], [7.981, 8.925, 5.502], [3.278, 5.467, 11.717], [0.536, 8.909, 15.17], [8.751, 1.072, 5.224], [8.511, 8.185, 12.05], [6.402, 8.091, 9.729], [1.317, 3.214, 10.118], [1.334, 9.161, 18.812], [6.932, 9.09, 23.212], [3.271, 5.402, 19.491], [8.682, 6.506, 22.113], [5.18, 1.254, 22.11], [2.041, 2.969, 14.877], [5.18, 6.503, 22.114], [0.138, 2.191, 18.267], [7.043, 9.06, 19.528], [7.152, 0.101, 18.399], [9.984, 1.687, 16.325], [9.015, 5.81, 15.162], [1.679, 10.385, 23.581], [3.312, 6.264, 17.775], [10.435, 5.097, 21.634], [9.731, 4.522, 17.674], [10.431, 9.092, 23.213], [1.68, 6.504, 22.117], [10.427, 10.346, 21.629], [1.405, 4.118, 19.369], [1.653, 6.662, 20.051], [3.429, 10.341, 21.626], [10.431, 3.84, 23.215], [6.932, 2.367, 21.823], [1.678, 2.69, 23.638], [5.218, 6.069, 19.966], [9.882, 3.736, 19.443], [10.137, -0.07, 17.351], [8.877, 6.199, 19.898], [8.682, 7.941, 23.64], [1.668, 1.1, 20.025], [5.18, 10.382, 23.583], [6.701, 1.858, 19.16], [10.432, 7.623, 21.822], [5.94, 0.883, 14.623], [0.198, 7.051, 17.364], [8.679, 10.383, 23.587], [2.445, 2.509, 18.606], [8.682, 1.255, 22.112], [3.431, 9.09, 23.211], [0.02, 7.496, 19.246], [1.68, 7.944, 23.641], [5.102, 1.165, 20.03], [5.187, 7.156, 15.164], [6.933, 10.34, 21.627], [3.43, 7.616, 21.825], [5.152, 8.797, 19.623], [9.222, 9.035, 19.658], [3.362, 9.509, 15.806], [6.966, 5.667, 19.118], [10.43, 2.374, 21.82], [10.352, 0.246, 19.354], [2.03, 5.029, 15.375], [6.932, 7.617, 21.824], [8.678, 5.132, 23.584], [1.551, 9.764, 16.648], [8.814, 1.554, 19.985], [8.129, 2.206, 15.959], [5.181, 2.69, 23.637], [3.427, 5.089, 21.631], [0.159, 5.438, 16.221], [6.38, 5.311, 17.131], [6.928, 5.091, 21.629], [3.43, 2.367, 21.823], [5.179, 5.132, 23.587], [3.429, 3.839, 23.214], [8.682, 2.691, 23.64], [1.678, 1.256, 22.109], [3.955, 3.582, 19.144], [5.181, 7.942, 23.637], [6.931, 3.838, 23.212], [1.68, 5.133, 23.594], [3.529, 1.581, 14.409], [3.407, 9.834, 19.596], [9.614, 8.983, 12.907], [7.676, 3.744, 19.122], [4.351, 1.091, 16.334], [8.367, 6.651, 12.502], [3.854, 8.445, 14.058], [5.822, 2.292, 17.407], [2.244, 7.219, 13.376], [4.072, 5.535, 16.064], [0.053, 3.391, 15.172], [3.042, 2.944, 16.679], [7.782, 1.417, 14.053], [1.356, 1.125, 15.746], [7.259, 7.525, 18.183], [9.077, 4.909, 13.253], [7.213, 7.158, 16.011], [6.755, 3.564, 16.252], [9.46, 0.467, 14.61], [3.019, 0.569, 17.895]]}, "run_times": ["melt and quench of 2 cells with the learned potential PET-MAD, 64 runs (164 atoms): 2,024 to 5,140 s each on 4 vCPUs (AMD EPYC, Intel Xeon).", "r²SCAN relaxation, 128 runs (164 atoms): 130 to 1,020 s each on 16 vCPUs (AMD EPYC, Intel Xeon).", "HSE06 single point, 4 runs (164 atoms): 425 to 596 s each on 16 vCPUs (AMD EPYC)."]}